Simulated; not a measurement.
{"formula": "Nb4SnB3", "space_group": "P6_3/mmc", "property": "orbital make-up of the electronic states", "method": {"name": "r²SCAN, with Löwdin's projections of the states", "program": "our DFT code", "known_error": "In our tests on 61 crystals, our DFT code and VASP agreed within 0.05 eV on a centre and 1 point on a share nine times in ten, but another choice of orbitals often changes a share by 10 to 60% of itself, and typically moves a centre by 0.1 eV, or by 0.3 for an early metal's d and 0.7 for a metal's p."}, "notes": ["Our DFT code projects the states on free atoms' orbitals, made orthogonal by Löwdin's method, and our own script averages over energy, so counts and shares are approximate.", "A shell's centre is the mean energy of the middle 80% of its filled states, over all its element's atoms, and its marks are the means around their 10% and 90% points. Its count includes its share of the bonds, so a formally empty shell has one too.", "Energies are from the Fermi level, and states are counted down to −17 eV. A shell may have gaps between its marks, so its centre is a mean and needn't be a level. Weight in a distant band can pull a mark far out, and the centre too.", "Densities of states are of both spins, and are converged to about 5%, except beside narrow peaks and in dips. Those at the Fermi level are averaged over about 0.1 eV, so beside a steep edge they take in its tail.", "The rest of the states lies in shells that aren't named, such as most elements' outer s, or in no orbital, as between the atoms. Most metals' empty p shells aren't projected on, so their neighbours' counts and shares take in part of that weight.", "These states are calculated without spin–orbit coupling, which would split Sn 5p."], "values": {"filled_shells": {"Nb 4d": {"electrons_per_atom": 4.1, "centre_eV": -2.94, "lower_mark_eV": -6.7, "upper_mark_eV": -0.9}, "Sn 5s": {"electrons_per_atom": 1.3, "centre_eV": -7.87, "lower_mark_eV": -10.4, "upper_mark_eV": -3.9}, "Sn 5p": {"electrons_per_atom": 2.6, "centre_eV": -3.44, "lower_mark_eV": -7.7, "upper_mark_eV": -1.5}, "B 2p": {"electrons_per_atom": 2.4, "centre_eV": -2.93, "lower_mark_eV": -4.9, "upper_mark_eV": -1.5}}, "states_at_the_fermi_level_per_eV_per_atom": 0.23, "mean_states_per_eV_per_atom_in_ranges_from_the_fermi_level": {"−1.5 to 0 eV": 0.31, "−0.3 to 0 eV": 0.26, "0 to 0.3 eV": 0.22, "0 to 1.5 eV": 0.44}, "shares_at_the_fermi_level_percent": {"Nb 4d": 83, "B 2p": 10, "Sn 5p": 5, "the rest": 2}, "states_at_the_fermi_level_per_eV_per_atom_of_its_element": {"Nb 4d": 0.37, "Sn 5s": 0.006, "Sn 5p": 0.087, "B 2p": 0.058}}, "structure": {"cell": {"a": 3.285, "c": 24.518}, "sites": [["Nb", "4e", 0, 0, 0.1571], ["Nb", "4f", "1/3", "2/3", 0.0526], ["Sn", "2c", "1/3", "2/3", 0.25], ["B", "2a", 0, 0, 0], ["B", "4f", "1/3", "2/3", 0.6085]], "relaxed_in": "r²SCAN", "starting_structure": "a calculated one from the Open Quantum Materials Database"}, "ground_state": {"method": "r²SCAN", "program": "our DFT code", "energy_above_hull_meV_per_atom": 91, "magnetic_order": "none"}, "notes_on_the_results": {"notes": ["Within 1.5 eV of the Fermi level the density of states, per eV and atom and averaged over about 0.1 eV, is highest (0.60) at +0.95 eV. Within 1.5 eV of the Fermi level it is lowest (0.21) at +0.10 eV."]}, "run_times": {"this_property": ["Our DFT code, r²SCAN single point with density of states (16 atoms, 432 k-points, 1,587-point k-mesh for the density of states): 14 s on 16 vCPUs (AMD EPYC)."]}}